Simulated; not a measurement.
{"formula": "Ni4CuSb", "space_group": "C2/m", "property": "optical response and colour of a metal", "method": {"name": "r²SCAN", "program": "dft", "known_error": "In our tests on 21 metals, its reflectance near 633 nm missed the measured one by 4 percentage points in the median, but by 19 to 28 in copper, TiN and AuAl₂, and in an earlier test by 38 in VN."}, "notes": ["The spectrum is that of independent particles, without local fields or spin–orbit coupling. The free electrons' damping isn't calculated, but taken as 0.1 eV. The transitions between bands are smeared by 0.1 eV, and their lifetimes, which would smooth peaks and dips, are left out.", "A reflectance is a flat surface's at normal incidence, and the colour is that of its mirror reflection in daylight. They and ε are means over polarisations. The film is free-standing and has that mean ε, and the sunlight is AM1.5G. The sphere is far smaller than the wavelength, and a value for a range is a mean over photon energy.", "The lowest plasmon is taken as the first energy at which ε₁ rises through zero with an ε₂ under 2, or under 5 if that zero is sharp. The strongest peak of energy loss can lie far higher. Over 8 eV ε₁ often grazes zero, so the plasmon can be many eV wide, and another zero could have counted. Its energy hasn't been tested against measurement."], "structure": {"cell": {"a": 8.072, "b": 3.616, "c": 5.23, "beta": 108.79}, "sites": [["Ni", "4i", 0.3294, 0, 0.1554], ["Ni", "4i", 0.3346, 0, 0.6787], ["Cu", "2a", 0, 0, 0], ["Sb", "2c", 0, 0, 0.5]], "relaxed_in": "r²SCAN", "starting_structure": "a calculated one from the Alexandria database"}, "values": {"unscreened_plasma_energy_of_free_electrons_eV": 4.83, "least_unscreened_plasma_energy_over_polarisations_eV": 4.14, "polarisation_of_plasmon_and_onset": "in the direction in which the crystal conducts best", "lowest_plasmon_eV": 17.11, "interband_onset_eV": null, "reflectance_percent": {"450 nm": 50, "550 nm": 52, "633 nm": 56, "650 nm": 58}, "permittivity_at_633_nm": {"ε1": -5.0, "ε2": 14}, "interband_ε2": {"0.5 eV": 77, "0.75 eV": 49, "1 eV": 32, "1.25 eV": 24, "1.5 eV": 19, "2 eV": 13, "3 eV": 9.8, "5 eV": 8.1}, "plasmonic_quality_−ε1/ε2_at_633_nm": 0.36, "colour_CIELAB": {"L*": 78, "a*": 2, "b*": 3, "C*": 3}, "sunlight_absorbed_by_an_opaque_piece_percent": 37, "daylight_through_a_10_nm_film_percent": 32, "width_of_hyperbolic_range_eV": 0.0, "absorption_of_a_small_sphere_in_water_um2_per_um3": {"400 to 700 nm": 21, "700 to 1350 nm": 5.5}, "mean_interband_ε2_from_800_to_2500_nm": 36}, "ground_state": {"method": "r²SCAN", "program": "dft", "energy_above_hull_meV_per_atom": 81, "magnetic_order": "none"}, "notes_on_the_results": {"notes": ["The free electrons' plasma energy is 4.83 eV (5.3 at 3° from a, 4.9 along b and 4.1 nearly perpendicular to the ab plane). The plasmon is given for light polarised in the direction in which the crystal conducts best. That polarisation's ε₁ first rises through zero at 3.78 eV, but with an ε₂ of 7.2 that is too damped to count as a plasmon. The lowest zero that is sharp, or has little loss, is the plasmon at 17.11 eV.", "For light polarised in the direction in which the crystal conducts best, the ε₂ of the transitions between bands is already over 1 at 0.3 eV, the lowest energy that is looked at, so no onset is given. A clear window, in which it stays under 1 just above the plasmon, is looked for only where the plasmon lies under 5 eV.", "At 633 nm, by axis, ε is −7.6 + 13i along b, −5.6 + 15i nearly perpendicular to the bc plane and −1.7 + 14i at 6° from c. Depending on the polarisation, the reflectance runs from 50 to 61%, a contrast of 11 points.", "The absorption of a small sphere of it in water has no strong, clear peak between 0.5 and 5 eV, but rises to 50 μm² per μm³ by 5 eV. The sphere's plasmon needs ε₁ near −3.5 and a small ε₂.", "From 5.87 eV to 6.63 eV, ε₁ is negative for one polarisation and positive for another, and that is the widest of several such stretches. But to count as hyperbolic it has to be larger in size than ε₂ in both, and no such range is 0.05 eV wide. Within that stretch it comes nearest at 6.29 eV, where ε is −0.89 + 8.0i perpendicular to the ab plane and 0.89 + 7.9i along a."]}, "run_times": {"this_property": ["r²SCAN single point with independent-particle optics (6 atoms, 972 k-points, 99 bands, k·p interpolation between the k-points): 2.5 min on 4 vCPUs (AMD EPYC)."]}}